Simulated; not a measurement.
{"formula": "Zn2Si2AsP3", "space_group": "C2", "property": "point defect", "of": {"defect": "C on P's site", "site": ["P", "2b", 0, 0.7427, 0.5]}, "method": {"name": "DD-RSH-CAM supercell at one k-point, with the atoms held where r²SCAN left them after a search in PBEsol, and corrected for its size", "program": "VASP 6.6.1, with our DFT code for the band gap and the permittivities, and pydefect 0.10.1 for the correction", "known_error": "Four deep acceptors' levels were 0.4 to 1.2 eV deeper than measured."}, "notes": ["Only the nearest neighbours are listed, so longer bonds may be left out.", "A shallow level's depth isn't the hybrid's own, since the model takes its mass and permittivity from the study in r²SCAN.", "The remaining notes are on the crystal's structure and ground state.", "The gap in r²SCAN is typically 20 to 30% too narrow, by our tests."], "caution": "Some of these results are doubtful; see the notes after them.", "values": {"host_band_gap_eV": 1.93, "stable_charges": [0, -1], "transition_levels": [{"charges": "0/-1", "above_valence_band_eV": 0.04, "below_conduction_band_eV": 1.9, "kind": "shallow acceptor"}]}, "structure": {"cell": {"a": 11.867, "b": 5.424, "c": 5.443, "beta": 116.99}, "sites": [["Zn", "4c", 0.1287, 0, 0.8704], ["Si", "4c", 0.1269, 0.5136, 0.3824], ["As", "2a", 0, 0.2698, 0], ["P", "2b", 0, 0.7427, 0.5], ["P", "4c", 0.2499, 0.7595, 0.268]], "relaxed_in": "r²SCAN", "starting_structure": "a calculated one from the Materials Project"}, "ground_state": {"method": "r²SCAN", "program": "our DFT code", "energy_above_hull_meV_per_atom": 4, "magnetic_order": "none"}, "notes_on_the_results": {"notes": ["Charges from +1 to −1 were calculated, in a supercell of 48 atoms whose images lie 10.1 Å apart. There, at one k-point, VASP relaxed nine defect structures with PBEsol, and then, with r²SCAN, the best at each charge that the defect held. A relaxation stops, often at its first step in the second functional, once it is predicted to gain under 4 meV more in the first or 8 meV in the second, and that gain is counted. One that runs out of steps may have up to 50 meV left. The size correction (after Kumagai and Oba) uses a static permittivity of 11.5 to 11.6 by axis. Of two sites it is on the one that is lowest at a charge of −1, by 0.14 eV in PBEsol. Its other charges were started only there, and on another site its levels may differ.", "VASP then ran DD-RSH-CAM on two of the defect's structures and on the perfect cell, with the atoms held. Those are the states that were stable in r²SCAN or might become so, and the hybrid hasn't tested any other charge. The valence-band top is the perfect cell's highest level, moved by r²SCAN's step from its k-point to the true top, and the gap of 1.9 eV is DD-RSH-CAM's by our DFT code. DD-RSH-CAM's share of exact exchange falls from 100% at short range to 10% at long range, which is the inverse of the crystal's electronic permittivity, and is half way between at 0.4 Å.", "As the Fermi level rises through the gap, the defect's charge goes from 0 to −1. (0/−1) is shallow: no deeper state of its hole was found, and a hydrogen-like model with a calculated band mass of 0.35 free-electron masses binds it by roughly 0.036 eV. No positive state was found to be stable in the gap.", "Counting from the valence-band top, the study from r²SCAN's energies, in HSE06's gap of 1.9 eV, has (0/−1) shallow, about 0.036 eV from its own band's edge by a hydrogen-like model.", "At a charge of −1, it has 2 Si at 1.85 Å and 2 Zn at 2.08 Å, where P had 2 Si at 2.26 Å and 2 Zn at 2.36 Å.", "In DD-RSH-CAM some of the charge is in a band at a charge of 0, so that state is left out.", "These further numbers aren't settled. A state at a charge of 0 isn't counted, since some of the charge is in a band. If it is counted, then by DD-RSH-CAM's own states, at 0 and −1, (0/−1) lies 0.08 eV above the valence-band top. The energy of so spread a hole depends on the cell. At its one k-point, the perfect crystal's highest filled level lies 0.25 eV below the valence-band top, and the hole gains up to 0.20 eV by exchange with itself."]}, "run_times": {"this_property": ["Our DFT code, r²SCAN DFPT permittivity and Born charges with their ground state (8 atoms, 128 k-points, 320-point k-mesh for the field's response in a reduced basis): 3.3 min on 16 vCPUs (Intel Xeon).", "Our DFT code, RPA@r²SCAN dielectric matrix at one q-point with its ground state (8 atoms, 4 k-points, 651 empty bands, 150 eV screening cutoff): 17 s on 16 vCPUs (Intel Xeon).", "Our DFT code, DD-RSH-CAM single point (8 atoms, 5×5×5 k-mesh): 2.0 min on 16 vCPUs (Intel Xeon).", "Our DFT code, DD-RSH-CAM's screened stand-in single point with band energies (8 atoms, 5×5×5 k-mesh, bands at 3 k-points): 3.4 min on 16 vCPUs (Intel Xeon).", "Our DFT code, r²SCAN single point (8 atoms, 60 k-points): 5 s on 4 vCPUs (Intel Xeon).", "Our DFT code, HSE06 single point with band energies (8 atoms, 5×5×5 k-mesh, bands at 3 k-points): 59 s on 16 vCPUs (Intel Xeon).", "Our DFT code, r²SCAN single point with band energies (8 atoms, 128 k-points, bands at 4 k-points): 8 s on 4 vCPUs (Intel Xeon).", "Our DFT code, r²SCAN DFPT Γ-point phonons, permittivity and Born charges with their ground state (8 atoms, 128 k-points, 320-point k-mesh for the field's response in a reduced basis): 3.0 min on 16 vCPUs (Intel Xeon).", "pydefect, finite-size charge corrections, 9 runs: 2 to 3 s each on 4 vCPUs (AMD EPYC), summing to 19 s.", "Its runs, timed or not, include those on the perfect crystal, and the semilocal search for the defect's structures."]}}